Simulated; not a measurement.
{"material": "I-42d SiO₂(100) on monolayer MoSe₂", "what": "A dielectric film's permittivity, and the inverse capacitance of its ideal interface, calculated in r²SCAN+rVV10", "check_against_measurements": "The interface capacitance from this method failed its check against measurements, so it is only an ideal, abrupt interface's and shouldn't be taken for a real device's. On six measured capacitors it did worse than guessing, being about 60 m²/F too low for two of amorphous Al₂O₃, for which sapphire stood in, and from 7 too low to 9 too high for the others. The permittivities were far better than guessing, but also missed the bars that were set beforehand: the static one through a few crystals with soft modes, and the electronic one narrowly.", "cell": {"method": "Both lattices are from r²SCAN+rVV10 in VASP, and the channel is strained to fit the film. This is the pair's smallest fit, whose faces needn't be those that would grow. The learned potential PET-MAD, with D3's dispersion, relaxed 32 placings and chose the endings and how the two lie, on a thicker channel that was then cut to one layer. r²SCAN+rVV10 in our DFT code then relaxed the stack to 0.01 eV/Å, within any symmetry that it nearly had, and with the channel's furthest plane of atoms held where that potential left it. The DFT runs have no spin. It wasn't searched for unstable modes, and nothing tests whether the two would react.", "film": {"bulk_lattice_lengths_A": [4.886, 4.886, 7.298], "atoms": 162, "thickness_between_outer_atoms_A": 21.5, "plane_at_the_interface_before_relaxing": "3 O"}, "channel": {"bulk_lattice_lengths_A": [3.31, 3.31, 13.126], "atoms": 33, "thickness_between_outer_atoms_A": 3.3, "plane_at_the_interface_before_relaxing": "11 Se", "strain_in_the_plane": "+2.2% and +0.3%"}, "shortest_distance_across": "2.48 Å, from the channel's Se to the film's Si"}, "warnings": ["The film meets the channel with a bare cut of its crystal, whose atoms lack neighbours. A real, passivated face may lie further off, and each Å of vacuum adds 11.3 m²/F."], "definitions": "The permittivity is along the film's normal. For a film of thickness t, 1/C per area is t/(ε ε₀) plus this one interface's inverse capacitance, and a capacitor's other interface adds its own. t counts from where the film would begin if all its atoms had the density of its middle, and each Å by which that plane is moved into the film adds 11.29/ε m²/F. A negative value only means that the film acts thinner than t. The added oxide thickness is the same quantity in Å of SiO₂. The channel's quantum capacitance is left out, and is a further term in series, which can be far larger. Here t counts from 1.41 Å above the channel's highest atom. Our DFT code's own output counts t from the input's dielectric_boundary, midway between the two sides, so it prints another value.", "with_relaxed_ions": {"method": "r²SCAN+rVV10, on 3×3 k-points with 0.026 eV of Fermi–Dirac smearing. A charged sheet over the film draws in 3×10¹² electrons per cm², and the values come from a straight line through the potential's change in the film. The ions relax in its field, at 0 K, with the film free along its normal and in shear but clamped in its plane. Constant forces cancel those that the first relaxation left.", "program": "Our DFT code (PAW, 500 eV)", "known_error": "The permittivity was a median of 4% from measurements at room temperature, on 39 crystals, but four of the five measured above 30 came out 18 to 110% too high. The inverse capacitance failed its check, and in trials on about 40 stacks a thicker film, a tighter relaxation or an electrode's finer k-mesh moved it by up to 0.8 m²/F, but for one that then fell into another structure.", "warnings": ["Some of these results are doubtful; see the notes after them."], "why_null": "The inverse capacitance's own estimated error is 1.1 m²/F.", "errors_from_the_lines_bend_and_any_leak_alone": {"permittivity": 0.1, "inverse_capacitance_m2_per_F": 1.0}, "static_permittivity": 3.79, "inverse_interface_capacitance_m2_per_F": null, "added_oxide_thickness_A": null, "notes_on_the_results": {"warnings": ["The gate stack's results may be inaccurate because the permittivity varies by 3.1% near the middle of the film. Use a thicker film of one material.", "Relaxing the ions changes the inverse capacitance by 12 m²/F. So large a step can come from a soft shift of the whole film, which depends on this cell's own bonding."]}}, "with_frozen_ions": {"method": "r²SCAN+rVV10, on 3×3 k-points with 0.026 eV of Fermi–Dirac smearing. A charged sheet over the film draws in 3×10¹² electrons per cm², and the values come from a straight line through the potential's change in the film. The ions are frozen.", "program": "Our DFT code (PAW, 500 eV)", "known_error": "The permittivity was 5% too high on average, against 36 measured crystals. This inverse capacitance wasn't compared with measurements. A k-mesh twice as fine moved it by up to 0.3 m²/F on ten electrodes. VASP repeated it within 0.5 on five of the six stacks that had a value in both codes.", "errors_from_the_lines_bend_and_any_leak_alone": {"permittivity": 0.009, "inverse_capacitance_m2_per_F": 0.3}, "electronic_permittivity": 2.2, "inverse_interface_capacitance_m2_per_F": 1.7, "added_oxide_thickness_A": 0.6}, "bulk_crystal": {"method": "The dielectric response of the film's bulk crystal in r²SCAN+rVV10, along the film's normal, at 0 K and in a fixed cell", "program": "our DFT code", "known_error": "Against measurements, the electronic value was 5% too high on average (41 crystals). The static one was a median of 5% off (43), but up to 60% too high where a mode is soft, and over three times too high in rutile.", "pressure_at_this_lattice_GPa": -0.3, "static_permittivity": 3.75, "electronic_permittivity": 2.2}, "structure": {"about": "As relaxed above. The first 162 atoms are the film's.", "cell_in_the_plane_A": [[4.886, 7.298], [-9.771, 7.298]], "symbols": "O O Si Si O O O O Si Si O O O O Si Si O O O O Si Si O O O O Si Si O O O O Si Si O O O O Si Si O O O O Si Si O O O O Si Si O O O O Si Si O O O O Si Si O O O O Si Si O O O O Si Si O O O O Si Si O O O O Si Si O O O O Si Si O O O O Si Si O O O O Si Si O O O O Si Si O O O O Si Si O O O O Si Si O O O O Si Si O O O O Si Si O O O O Si Si O O O O Si Si O O O O Si Si O O O O Si Si O O Se Mo Se Se Mo Se Se Mo Se Se Mo Se Se Mo Se Se Mo Se Se Mo Se Se Mo Se Se Mo Se Se Mo Se Se Mo Se", "positions_A": "-4.04 11.64 32.81; -6.91 6.20 32.08; -3.33 12.45 31.75; -5.84 6.82 31.15; -4.34 13.62 30.98; -1.35 8.05 30.41; -2.68 11.72 30.39; -4.48 9.87 29.63; -5.69 9.02 29.03; -3.23 10.81 29.20; -2.03 9.87 28.65; -3.75 11.76 28.00; -5.18 8.14 27.78; -6.92 6.31 27.16; -3.23 12.60 26.73; -5.69 7.17 26.58; -4.47 13.44 26.13; -1.39 8.05 25.54; -2.66 11.59 25.61; -4.50 9.93 24.70; -0.83 8.94 24.31; -3.21 10.82 24.31; -2.03 9.86 23.74; -3.64 11.92 23.21; -5.17 8.22 22.81; -6.94 6.44 22.13; -3.21 12.64 21.85; -5.64 7.24 21.62; -4.49 13.39 21.20; -1.43 8.05 20.74; -2.66 11.50 20.84; -4.48 10.09 19.55; -0.81 8.93 19.53; -3.09 10.90 19.41; -1.95 9.88 18.91; -3.25 12.17 18.43; -5.24 8.33 17.74; -7.03 6.62 16.80; -3.13 12.65 16.90; -5.62 7.35 16.51; -9.46 5.85 16.38; -1.50 8.12 16.02; -2.63 11.34 16.08; -4.28 10.27 14.34; -0.69 8.86 14.84; -2.83 10.93 14.52; -1.74 9.81 14.06; -2.69 12.36 13.78; -5.47 8.71 12.56; -6.40 6.32 11.86; -2.82 12.64 12.18; -5.17 7.30 11.88; -4.11 13.70 12.02; -2.96 11.32 11.38; 0.85 4.29 32.82; 2.86 6.12 32.07; 1.54 5.11 31.76; 3.94 6.74 31.14; 0.52 6.31 31.04; -6.26 8.02 30.21; 2.14 4.39 30.38; 0.42 2.46 29.60; -0.82 1.64 29.01; -8.17 10.79 29.18; -6.93 9.94 28.56; 1.01 4.45 28.01; -0.35 0.76 27.74; 2.84 6.16 27.16; 1.57 5.26 26.74; -5.73 14.36 26.57; 0.38 6.21 26.18; -6.18 8.01 25.29; 2.04 4.22 25.60; 0.38 2.39 24.65; -5.70 9.02 24.12; -8.22 10.73 24.29; -6.95 9.93 23.67; 1.00 4.50 23.22; -0.44 0.74 22.76; 2.81 6.09 22.14; 1.50 5.21 21.86; -0.87 -0.29 21.59; 0.32 6.16 21.31; -6.00 8.08 20.28; 1.85 4.03 20.81; 0.35 2.29 19.49; -5.66 9.11 19.09; -8.27 10.70 19.37; -6.96 10.00 18.75; 1.05 4.64 18.43; -0.69 0.67 17.68; 2.65 6.02 16.81; 1.30 5.16 16.93; -0.91 -0.41 16.50; 0.07 6.11 16.49; -5.71 8.19 15.13; 1.32 3.85 15.99; 0.44 2.28 14.12; -5.58 9.39 14.05; 1.42 3.51 14.41; -6.83 10.40 14.10; 1.05 5.04 13.73; -1.12 0.86 12.49; 3.07 5.65 11.93; 1.57 4.98 11.90; -5.61 14.09 11.75; 0.45 6.20 11.78; -8.33 10.76 11.70; -4.11 4.21 32.60; -2.05 6.08 32.10; -3.37 5.12 31.65; -0.95 6.76 31.24; -4.35 6.40 31.00; -1.38 0.64 30.19; -2.73 4.53 30.23; -4.44 2.55 29.65; -0.80 8.97 29.16; -3.26 3.51 29.11; -2.03 2.59 28.57; -3.85 4.34 27.84; -0.32 7.98 27.98; -2.06 6.17 27.24; -3.28 5.28 26.67; -0.85 7.10 26.73; -4.47 6.22 26.13; -1.37 0.55 25.26; -2.72 4.39 25.44; 0.40 9.84 24.83; -0.88 1.55 24.09; -3.29 3.45 24.25; -2.09 2.54 23.69; -3.87 4.36 23.04; -0.30 7.98 23.13; -2.08 6.18 22.45; -3.28 5.27 21.85; -0.87 7.09 21.91; -4.46 6.21 21.26; -1.37 0.48 20.25; -2.69 4.34 20.67; 0.42 9.80 20.09; -0.97 1.49 19.05; -3.31 3.45 19.47; -2.16 2.54 18.79; -3.98 4.43 18.35; -0.27 7.94 18.36; -2.24 6.30 17.78; -3.36 5.32 17.15; -0.99 7.12 17.18; -4.49 6.19 16.40; -1.08 0.34 15.07; -2.67 4.34 16.08; -4.41 2.50 15.45; -0.97 1.52 13.98; -3.28 3.49 14.84; -2.13 2.59 14.17; -3.88 4.48 13.73; 0.04 7.73 13.91; -1.64 5.77 13.52; -2.95 5.25 12.61; -0.15 6.25 13.30; -3.77 6.68 12.28; -2.54 4.44 11.36; -7.98 9.06 6.00; -6.08 9.28 7.67; -8.00 9.05 9.31; -7.53 5.74 6.00; -5.62 5.93 7.65; -7.56 5.71 9.21; -5.32 11.04 6.00; -3.40 11.24 7.63; -5.30 11.04 9.30; -4.43 4.40 6.01; -2.50 4.62 7.65; -4.43 4.40 9.30; -2.20 9.71 6.00; -0.30 9.93 7.65; -2.21 9.72 9.30; -4.88 7.72 6.01; -2.93 7.93 7.66; -4.89 7.71 9.34; -1.33 3.07 6.00; 0.59 3.27 7.64; -1.32 3.10 9.30; 0.89 8.39 6.01; 2.81 8.62 7.66; 0.88 8.40 9.30; -1.77 6.39 6.00; 0.15 6.63 7.64; -1.75 6.39 9.29; 4.00 7.05 6.00; -8.71 7.29 7.62; 4.03 7.08 9.29; 1.34 5.07 6.00; 3.29 5.27 7.65; 1.34 5.07 9.21"}, "run_times": ["structure search with the learned potential PET-MAD and D3 (228 atoms): 524 s on 16 vCPUs (AMD EPYC).", "r²SCAN+rVV10 relaxation of the stack in our DFT code (195 atoms): 2,411 s on 32 vCPUs (AMD EPYC).", "r²SCAN+rVV10 gating of the stack with frozen ions in our DFT code (195 atoms): 630 s on 32 vCPUs (AMD EPYC).", "r²SCAN+rVV10 gating of the stack with relaxed ions in our DFT code (195 atoms): 4,866 s on 60 vCPUs (AMD EPYC).", "r²SCAN+rVV10 dielectric response of the bulk crystal in our DFT code (6 atoms): 30 s on 16 vCPUs (AMD EPYC)."]}